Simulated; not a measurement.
{"formula": "RaYbF5", "space_group": "C2/c", "property": "magnetic ground state among collinear orders", "method": {"name": "r²SCAN", "program": "dft", "known_error": "On compounds of Ce, Yb and the actinides in our tests, it told rightly whether a magnet has a net moment or is an antiferromagnet in 29 of 41, and gave moments to 30 of 43 that have no magnetic order."}, "notes": ["The moments are spins alone, and a site's is that within a sphere whose radius is about 0.4 of its atom's shortest bond.", "The values with spin–orbit coupling rest on a further run, with no atom moved and the spins started along c. All the others leave it out.", "One compound that might be among its lowest competing phases, Ra₄Yb₃F₁₇ (structure by analogy, space group P1, with 48 atoms in its primitive cell), went uncalculated, so the energy above the hull may be too low.", "Nearly all the compounds of Ra from which the hull is built are copies of like elements' compounds, so a missing competing phase is likelier than usual.", "r²SCAN binds trivalent Yb too weakly, by about 0.6 eV for each Yb atom beyond its usual error, and divalent YbCl₂ by 0.4, in our tests against measurement. It also puts Yb's filled 4f levels too high, which narrows the gap of a compound of divalent Yb or closes it.", "Beside the open 4f shell of trivalent Ce, Eu or Yb, the gap in r²SCAN usually opens at the 4f levels, and was 4 to 8 times too narrow in our tests on five oxides.", "With spin–orbit coupling a gap in r²SCAN is usually too narrow, so it needn't be nearer the real one than the gap without."], "caution": "Some of these results are doubtful; see the notes after them.", "structure": {"cell": {"a": 4.476, "b": 16.304, "c": 5.915, "beta": 92.33}, "sites": [["Ra", "4e", 0, 0.1701, 0.25], ["Yb", "4e", 0, 0.4284, 0.25], ["F", "4e", 0, 0.8876, 0.25], ["F", "8f", 0.0141, 0.3205, 0.0196], ["F", "8f", 0.2206, 0.4677, 0.5883]], "relaxed_in": "r²SCAN", "starting_structure": "a guess, made by putting other elements into another crystal's structure, with its cell estimated from like compounds, by learned potentials and a fit to DFT's volumes"}, "values": {"magnetic_order": "ferromagnetic", "kind_of_order_is_decided_in_this_method": false, "net_moment_μB_per_formula_unit": 1.0, "magnetisation_T": 0.11, "site_moments_μB": {"Yb": 0.97}, "with_spin_orbit": {"sizes_of_spin_moments_μB": {"Yb": 0.89}, "net_spin_moment_μB_per_formula_unit": 0.92}, "without_it_on_the_same_k_points": {"sizes_of_spin_moments_μB": {"Yb": 0.97}, "net_spin_moment_μB_per_formula_unit": 1.0}, "list_of_orders": [{"order": "spins opposed in none of the Yb–Yb pairs at 3.77 Å, none at 4.48 Å and all at 6.86 Å", "energy_meV_per_magnetic_atom": -133}, {"order": "spins opposed in all of the Yb–Yb pairs at 3.77 Å, none at 4.48 Å and all at 6.86 Å", "energy_meV_per_magnetic_atom": -133}, {"order": "spins opposed in all of the Yb–Yb pairs at 3.77 Å, none at 4.48 Å and none at 6.86 Å", "energy_meV_per_magnetic_atom": -132}, {"order": "spins opposed in half of the Yb–Yb pairs at 3.77 Å, all at 4.48 Å and all at 6.86 Å", "energy_meV_per_magnetic_atom": -132}, {"order": "parallel spins", "energy_meV_per_magnetic_atom": 0}]}, "ground_state": {"method": "r²SCAN", "program": "dft", "energy_above_hull_meV_per_atom": 10}, "notes_on_the_results": {"notes": ["By their coarse meshes of k-points, the list's energies can be several meV off.", "The magnetic order is undecided, since the lowest states are too close to rank with confidence. One of them has opposed spins and no net moment, and the values are for another. The pairs that F bridges at over 140° are Yb–F–Yb at 4.48 Å (147°).", "This is the lowest state found from 11 collinear starts. The list's distances and energies, per Yb, are from rougher runs with fewer k-points, on the structure relaxed from parallel spins. With the full k-points, and relaxed only where that promised a gain, the best other state (spins opposed in all of the pairs at 3.77 Å, none at 4.48 Å and all at 6.86 Å) lies within 0.1 meV per Yb of it. The list leaves out further states, from −132 up.", "The rougher runs and the final ones disagree by far more than their k-points explain, so they probably reached different fillings of the orbitals. So the differences from parallel spins in the list aren't couplings of the spins, and the order is in doubt."]}}